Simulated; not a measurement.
{"formula": "Mg(ClO3)2·2H2O", "space_group": "P2_1/c", "property": "Bader charges", "method": {"name": "r²SCAN+rVV10, with Bader's analysis of the density", "program": "our DFT code", "known_error": "In our tests on over 100 crystals, our DFT code's and VASP's mean charges of an element differed by 0.01 e in the median, and by about 0.3 e at most, in perchlorates, where our DFT code's match a calculation with all the electrons."}, "notes": ["Sites are numbered by element in the order of the structure's list, and are given only where an element's atoms differ by 0.05 e or more.", "A Bader charge is not an oxidation state: in a salt it's usually smaller, and in an alloy it also counts how the atoms share the space.", "Our own script averages the atoms' charges, and gives any maximum of the density on a bond between two like atoms of a non-metal or metalloid to those atoms.", "The remaining notes are on the crystal's structure and ground state.", "The gap in r²SCAN+rVV10 is typically 20 to 30% too narrow, by our tests."], "values": {"mean_charges_e": {"Mg": 1.78, "H": 0.64, "Cl": 2.21, "O": -1.09}, "charges_of_unlike_sites_e": {"O1": -1.02, "O2": -1.07, "O3": -1.29, "O4": -1.0}, "mean_basin_volumes_Å3": {"Mg": 4.6, "H": 1.9, "Cl": 10.9, "O": 15.8}}, "structure": {"cell": {"a": 6.223, "b": 5.328, "c": 9.78, "beta": 97.26}, "sites": [["Mg", "2a", 0, 0, 0], ["H", "4e", 0.2686, 0.1455, 0.4174], ["H", "4e", 0.3868, 0.2381, 0.0507], ["Cl", "4e", 0.2444, 0.6683, 0.2579], ["O", "4e", 0.0351, 0.6971, 0.3188], ["O", "4e", 0.1978, 0.7602, 0.6099], ["O", "4e", 0.269, 0.2078, 0.9767], ["O", "4e", 0.3939, 0.6384, 0.827]], "relaxed_in": "r²SCAN+rVV10", "starting_structure": "a calculated one from the Materials Project"}, "ground_state": {"method": "r²SCAN+rVV10", "program": "our DFT code", "energy_above_hull_meV_per_atom": 57, "magnetic_order": "none"}, "run_times": {"this_property": ["Our DFT code, r²SCAN+rVV10 single point with Bader charges (30 atoms, 120 k-points): 20 s on 16 vCPUs (AMD EPYC)."]}}